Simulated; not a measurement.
{"formula": "AgTaWO6", "space_group": "R3", "property": "Pockels effect", "method": {"name": "r²SCAN perturbation theory for χ⁽²⁾, the Raman tensors, the Born charges and the vibrations at Γ, in a clamped cell at 0 K and at low optical frequency", "program": "The DFT code, with our own scripts for combining those by Veithen, Gonze and Ghosez's formula", "known_error": "In our tests on ten bulk crystals with gaps over 1.5 eV in r²SCAN, a main entry was typically 16% from the measured one and 0.6 to 1.3 times it, but three or four times off against films of AlN and GaN, and other entries were rougher."}, "notes": ["r is in Voigt's notation, with x along a and z along c. Symmetry gives the entries that aren't listed, and all change sign in the inverted crystal.", "Each largest value is over all polarisations of the light and directions of the field. The field's sense, which isn't given, is the one that makes r positive, and its parts' signs follow that.", "A field E changes the refractive index n by −n³rE/2.", "The values leave out spin–orbit coupling.", "The remaining notes are on the crystal's structure and ground state.", "r²SCAN puts Cu's and Ag's filled d levels too high, so such a compound's gap is typically 0.8 to 1.5 eV too narrow, and can close.", "With spin–orbit coupling a gap in r²SCAN is usually too narrow, so it needn't be nearer the real one than the gap without."], "structure": {"cell": {"a": 5.444, "c": 13.562}, "sites": [["Ag", "3a", 0, 0, 0], ["Ta", "3a", 0, 0, 0.2574], ["W", "3a", 0, 0, 0.7561], ["O", "9b", 0.0035, 0.462, 0.4923], ["O", "9b", 0.1174, 0.777, 0.329]], "relaxed_in": "r²SCAN", "starting_structure": "a calculated one, made by putting other elements into a structure from the Materials Project or the Crystallography Open Database and relaxing it with the learned potential PET-OMat"}, "values": {"largest_r_pm_per_V": 56.3, "largest_n3r_pm_per_V": 762, "largest_n3r_over_the_permittivity_along_the_field_pm_per_V": 15.0, "of_the_largest_r": {"light_polarised": "at θ = 50° from z and φ = −16° from x", "field": "at θ = 60° from z and φ = −26° from x", "electrons_part_pm_per_V": 3.09, "ions_part_pm_per_V": 53.2, "clamped_permittivity_along_the_field": 62.1, "vibrations_that_give_most": [{"frequency_cm-1": 63, "part_pm_per_V": 16.3, "kinetic_energy": "87% on O"}, {"frequency_cm-1": 193, "part_pm_per_V": 16.0, "kinetic_energy": "66% on O, 19% on Ta and 11% on W"}, {"frequency_cm-1": 209, "part_pm_per_V": 8.56, "kinetic_energy": "67% on O and 32% on Ta"}]}, "of_the_largest_n3r_over_the_permittivity": {"light_polarised": "at θ = 43° from z and φ = −15° from x", "field": "at θ = 24° from z and φ = −26° from x", "refractive_index": 2.37, "r_pm_per_V": 46.8, "electrons_part_pm_per_V": 2.73, "ions_part_pm_per_V": 44.1, "clamped_permittivity_along_the_field": 41.6, "vibrations_that_give_most": [{"frequency_cm-1": 209, "part_pm_per_V": 16.8, "kinetic_energy": "67% on O and 32% on Ta"}, {"frequency_cm-1": 193, "part_pm_per_V": 7.3, "kinetic_energy": "66% on O, 19% on Ta and 11% on W"}]}, "r_pm_per_V": {"r33": 39.3, "r51": 34.9, "r13": 20.4, "r22": 19.8, "r11": 12.6, "r41": 6.14}, "electrons_parts_pm_per_V": {"r33": 2.21, "r51": 1.74, "r13": 1.61, "r22": 0.93, "r11": 1.09, "r41": 0.0}, "ions_parts_pm_per_V": {"r33": 37.1, "r51": 33.1, "r13": 18.8, "r22": 18.9, "r11": 11.5, "r41": 6.14}, "refractive_indices_for_light_polarised": {"across c": 2.422, "along c": 2.327}}, "ground_state": {"method": "r²SCAN", "program": "dft", "energy_above_hull_meV_per_atom": 26, "magnetic_order": "none"}, "notes_on_the_results": {"notes": ["The electrons' response keeps r²SCAN's own gap, which is about 2.2 eV on its k-mesh, though a mesh can miss the band edges. The cell is clamped, as above its acoustic resonances, so the part that a piezoelectric strain adds is left out.", "The product n³r is largest for about the same light and field as r."]}, "run_times": {"this_property": ["r²SCAN DFPT Raman tensors and χ⁽²⁾ with their ground state (9 atoms, 5×5×5 k-mesh, 6×6×6 k-mesh for the density and further k-points of its own for the field's response): 88 s on 16 vCPUs (AMD EPYC).", "r²SCAN DFPT Γ-point phonons, permittivity and Born charges with their ground state (9 atoms, 5×5×5 k-mesh, further k-points of its own for the field's response): 28 s on 16 vCPUs (AMD EPYC).", "r²SCAN DFPT Γ-point phonons with their ground state (9 atoms, 8×8×8 k-mesh): 46 s on 16 vCPUs (AMD EPYC).", "Together these used 43 vCPU-minutes."]}}